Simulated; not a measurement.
{"formula": "IrBi3", "space_group": "Im-3", "property": "optical response and colour of a metal", "method": {"name": "r²SCAN+rVV10", "program": "dft", "known_error": "In our tests on 21 metals, its reflectance near 633 nm missed the measured one by 4 percentage points in the median, but by 19 to 28 in copper, TiN and AuAl₂, and in an earlier test by 38 in VN."}, "notes": ["The spectrum is that of independent particles, without local fields or spin–orbit coupling. The free electrons' damping isn't calculated, but taken as 0.1 eV. The transitions between bands are smeared by 0.1 eV, and their lifetimes, which would smooth peaks and dips, are left out.", "A reflectance is a flat surface's at normal incidence, and the colour is that of its mirror reflection in daylight. They and ε are means over polarisations. The film is free-standing and has that mean ε, and the sunlight is AM1.5G. The sphere is far smaller than the wavelength, and a value for a range is a mean over photon energy."], "caution": "Some of these results are doubtful; see the notes after them.", "values": {"unscreened_plasma_energy_of_free_electrons_eV": null, "lowest_plasmon_eV": null, "interband_onset_eV": null, "reflectance_percent": {"450 nm": 59, "550 nm": 60, "633 nm": 60, "650 nm": 61}, "permittivity_at_633_nm": {"ε1": 5.7, "ε2": 35}, "interband_ε2": {"0.5 eV": 8.6, "0.75 eV": 11, "1 eV": 29, "1.25 eV": 31, "1.5 eV": 35, "2 eV": 34, "3 eV": 17, "5 eV": 7.7}, "colour_CIELAB": {"L*": 81, "a*": 1, "b*": 0, "C*": 1}, "sunlight_absorbed_by_an_opaque_piece_percent": 42, "daylight_through_a_10_nm_film_percent": 14, "absorption_of_a_small_sphere_in_water_um2_per_um3": {"400 to 700 nm": 10, "700 to 1350 nm": 2.2}, "mean_interband_ε2_from_800_to_2500_nm": 23}, "structure": {"cell": {"a": 9.68}, "sites": [["Ir", "8c", 0.25, 0.25, 0.25], ["Bi", "24g", 0, 0.1564, 0.3364]], "relaxed_in": "r²SCAN+rVV10", "starting_structure": "a calculated one, made by putting other elements into a structure from the Materials Project or the Crystallography Open Database and relaxing it with the learned potential PET-OMat"}, "ground_state": {"method": "r²SCAN+rVV10", "program": "dft", "energy_above_hull_meV_per_atom": 0, "magnetic_order": "none"}, "notes_on_the_results": {"notes": ["In this method it is a semimetal, whose few free carriers depend on how the Fermi level is smeared. Their plasma energy comes out about 1.0 eV, which is too rough to count as a value, and the plasmon gets none either.", "Up to 8 eV, the mean ε₂ of the transitions between bands has a local peak of 41 at 1.7 eV. It is already over 1 at 0.3 eV, the lowest energy that is looked at, so no onset is given.", "The absorption of a small sphere of it in water has no strong, clear peak between 0.5 and 5 eV, but rises to 65 μm² per μm³ by 5 eV. The sphere's plasmon needs ε₁ near −3.5 and a small ε₂.", "The remaining notes are on the crystal's structure and ground state.", "The ground state's bands, in r²SCAN+rVV10, touch or overlap only slightly, and that functional can close a real gap.", "Spin–orbit coupling takes the ground state's density of states at the Fermi level from 0.04 to 0.12 per eV per atom."]}, "run_times": {"this_property": ["r²SCAN+rVV10 single point with independent-particle optics (16 atoms, 6×6×6 k-mesh, 269 bands, k·p interpolation between the k-points): 91 s on 16 vCPUs (Intel Xeon)."]}}